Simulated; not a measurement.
{"formula": "Sr2PtAg", "space_group": "P4/mmm", "property": "Bader charges", "method": {"name": "r²SCAN, with Bader's analysis of the density", "program": "our DFT code", "known_error": "In our tests on over 100 crystals, our DFT code's and VASP's mean charges of an element differed by 0.01 e in the median, and by about 0.3 e at most, in perchlorates, where our DFT code's match a calculation with all the electrons."}, "notes": ["A Bader charge is not an oxidation state: in a salt it's usually smaller, and in an alloy it also counts how the atoms share the space.", "Our own script averages the atoms' charges, and gives any maximum of the density on a bond between two like atoms of a non-metal or metalloid to those atoms.", "Electrons between the atoms, as in an electride, count as an atom's unless the density has a maximum there.", "The values leave out spin–orbit coupling."], "caution": "The crystal's structure or ground state is in some doubt; see the notes after the results.", "structure": {"cell": {"a": 3.753, "c": 7.632}, "sites": [["Sr", "2g", 0, 0, 0.2289], ["Pt", "1c", 0.5, 0.5, 0], ["Ag", "1d", 0.5, 0.5, 0.5]], "relaxed_in": "r²SCAN", "starting_structure": "a calculated one from the Open Quantum Materials Database"}, "values": {"mean_charges_e": {"Sr": 1.32, "Pt": -1.61, "Ag": -1.04}, "mean_basin_volumes_Å3": {"Sr": 19.4, "Pt": 34.1, "Ag": 34.7}}, "ground_state": {"method": "r²SCAN", "program": "our DFT code", "energy_above_hull_meV_per_atom": 71, "magnetic_order": "none"}, "notes_on_the_results": {"notes": ["The remaining notes are on the crystal's structure and ground state.", "The crystal lies 71 meV per atom above another structure of this formula, one from OQMD in space group P2_1/m."]}, "run_times": {"this_property": ["Our DFT code, r²SCAN single point with Bader charges (4 atoms, 1,960 k-points): 30 s on 4 vCPUs (Intel Xeon)."]}}